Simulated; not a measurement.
{"formula": "Li2PbMnBr6", "space_group": "R3", "property": "effective masses", "method": {"name": "r²SCAN+U+rVV10 without spin–orbit coupling or phonons, as the bare bands' conductivity masses, averaged over each edge's carriers at 300 K", "program": "The DFT code and BoltzTraP2 26.3.1", "known_error": "We have no test on magnets, whose masses depend strongly on the functional and the U."}, "notes": ["A carrier's mass is the harmonic mean over directions.", "The distance to the next band is the least at one k-point, among the states within 0.1 eV of the edge.", "The masses are averaged over magnetic domains.", "Spin–orbit coupling on its heavy atoms can change the masses markedly.", "The moments are held in their order, which a real crystal may have lost at 300 K. Another order, even of nearly the same energy, can halve or double a heavy mass.", "These masses can depend strongly on the U, and with the same U two codes differed by a quarter in one of our tests. Real carriers in such a crystal may hop as small polarons, which are left out.", "The remaining notes are on the crystal's structure and ground state.", "In our tests on five chlorides and bromides, the gap in r²SCAN with a U was up to 1.5 eV too narrow.", "With spin–orbit coupling a gap in r²SCAN+U+rVV10 is usually too narrow, so it needn't be nearer the real one than the gap without.", "r²SCAN+U+rVV10 can choose the wrong magnetic order, or give one to a crystal that really has none."], "structure": {"cell": {"a": 6.95, "c": 19.103}, "sites": [["Li", "3a", 0, 0, 0], ["Li", "3a", 0, 0, 0.4927], ["Pb", "3a", 0, 0, 0.1928], ["Mn", "3a", 0, 0, 0.6855], ["Br", "9b", -0.0037, 0.3296, 0.4203], ["Br", "9b", 0.0131, 0.6233, 0.2605]], "relaxed_in": "r²SCAN+U+rVV10 (U = 1.7 eV on Mn)", "starting_structure": "a calculated one from the Alexandria database"}, "values": {"electron_mass_mₑ": 2.1, "electron_masses_by_direction_mₑ": {"in the ab plane": 1.6, "along c": 5.8}, "electron_density_of_states_mass_mₑ": 2.5, "effective_density_of_conduction_states_at_300_K_per_cm3": 9.6e+19, "distance_to_the_next_conduction_band_of_its_spin_eV": 0.08, "hole_mass_mₑ": 2.0, "hole_masses_by_direction_mₑ": {"in the ab plane": 1.6, "along c": 4.3}, "hole_density_of_states_mass_mₑ": 2.4, "effective_density_of_valence_states_at_300_K_per_cm3": 9.1e+19, "distance_to_the_next_valence_band_of_its_spin_eV": 0.1}, "ground_state": {"method": "r²SCAN+U+rVV10", "program": "dft", "energy_above_hull_meV_per_atom": 38, "magnetic_order": "antiferromagnetic"}, "notes_on_the_results": {"notes": ["The magnetic cell is twice as large as the crystal's primitive cell. That folds the bands, so the next band can be the same one, brought from another wavevector."]}, "run_times": {"this_property": ["r²SCAN+U+rVV10 single point with band energies, 5 runs (20 atoms, 100 k-points, spin-polarised): from 66 s (bands at 56 k-points) to 3.8 min (bands at 320 k-points) on 16 vCPUs (Intel Xeon), summing to 13 min.", "BoltzTraP2, band interpolation and Boltzmann transport (20 atoms, 18 bands, 583 irreducible k-points): 8 s on 4 vCPUs (Intel Xeon).", "Together these used 3.4 vCPU-hours."]}}